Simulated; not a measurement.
{"formula": "Rb2Cu2HfSe4", "space_group": "C2/m", "property": "spin–orbit splittings at the band edges", "method": {"name": "r²SCAN with spin–orbit coupling", "program": "dft", "known_error": "In our tests on 11 semiconductors with no atom heavier than tellurium, r²SCAN's split-off energies were typically 5% under the measured ones (in Carrier and Wei, arXiv:cond-mat/0403409), while its gaps are usually too narrow, and its spin splittings have had only one test against measurement (Sakano et al., arXiv:1205.3005)."}, "notes": ["The bands, and so the gap, were made self-consistent with spin–orbit coupling, with no atom moved.", "The crystal has an inversion, which with time reversal keeps every level twofold, so no band's spins are split.", "The remaining notes are on the crystal's structure and ground state.", "r²SCAN+rVV10 puts Cu's and Ag's filled d levels too high, so such a compound's gap is typically 0.6 to 1.1 eV too narrow, and can close."], "structure": {"cell": {"a": 14.503, "b": 3.939, "c": 7.964, "beta": 108.54}, "sites": [["Rb", "4i", 0.1356, 0, 0.5626], ["Cu", "4i", 0.3161, 0, 0.0136], ["Hf", "2a", 0, 0, 0], ["Se", "4i", 0.1923, 0, 0.1745], ["Se", "4i", 0.4814, 0, 0.2209]], "relaxed_in": "r²SCAN+rVV10", "starting_structure": "a calculated one from the Alexandria database"}, "values": {"r²SCAN_gap_without_the_coupling_eV": 0.09, "r²SCAN_gap_with_the_coupling_eV": 0.08, "valence_top_at": "Γ", "conduction_bottom_at": "Γ", "valence_spin_splitting_meV": 0, "valence_spin_splitting_coefficient_α_eV_Å": 0, "conduction_spin_splitting_meV": 0, "conduction_spin_splitting_coefficient_α_eV_Å": 0}, "ground_state": {"method": "r²SCAN+rVV10", "program": "dft", "energy_above_hull_meV_per_atom": 0, "magnetic_order": "none"}, "notes_on_the_results": {"notes": ["Without the coupling, neither edge is a threefold level that lies clear of the other bands, so no split-off energy is given."]}, "run_times": {"this_property": ["r²SCAN single point (9 atoms, 48 k-points): 15 s on 4 vCPUs (Intel Xeon).", "r²SCAN single point (9 atoms, 480 k-points): 15 s on 16 vCPUs (Intel Xeon).", "r²SCAN single point with band energies (9 atoms, 225 k-points, bands at 282 k-points): 23 s on 16 vCPUs (Intel Xeon).", "r²SCAN single point with band energies, 2 runs (9 atoms, 225 k-points): 39 s (bands at 22 k-points) and 49 s (bands at 11 k-points) on 4 vCPUs (Intel Xeon).", "r²SCAN+SOC single point with band energies (9 atoms, 135 k-points, with a search for the band edges over many further k-points): 29 s on 16 vCPUs (Intel Xeon).", "Together these used 25 vCPU-minutes."]}}